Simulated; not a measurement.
{"formula": "C7H7Cl2N", "space_group": "P2_1/c", "property": "relaxed structure and formation energy", "method": {"name": "r²SCAN+rVV10", "program": "dft", "known_error": "On molecular and organic crystals with hydrogen in our tests, none with a Hubbard U, it put 14 formation energies 0.1 eV per atom below their measured enthalpies, and made volumes 5% too small, on average. Its competing phases and elements may have used any of our builds. Put on one zero, their energies agreed within 0.13 meV per atom in nine of ten, but about one magnetic run in fifty ended in another state."}, "notes": ["The hull is built from a list of measured and predicted phases of these elements, in the same method. Most of those were relaxed by a learned potential and then loosely by DFT, which in a few left the potential's cell as it was.", "The formation energy leaves out zero-point energy, which matters with so much hydrogen.", "The cohesive energy is relative to free atoms, and not to free molecules.", "An organic compound can lie far above the hull and still keep, since its bonds change only over high barriers.", "The groups are judged by their atoms' distances, and leave out bonds to metals.", "A label such as C1 counts that element's sites, in the structure's order.", "The formation energy is relative to graphite, H₂ molecules, N₂ molecules and Cl₂ molecules.", "Our list of phases has no other structure of this formula, so none was compared.", "In a crystal of molecules, the gap in r²SCAN+rVV10 was typically 35 to 45% narrower than by G₀W₀ in our tests."], "structure": {"cell": {"a": 8.92, "b": 11.989, "c": 7.368, "beta": 113.42}, "sites": [["C", "4e", 0.0498, 0.1231, 0.362], ["C", "4e", 0.0687, 0.6983, 0.6323], ["C", "4e", 0.0798, 0.6856, 0.1345], ["C", "4e", 0.1862, 0.1786, 0.3618], ["C", "4e", 0.1868, 0.2052, 0.8637], ["C", "4e", 0.2065, 0.6281, 0.6306], ["C", "4e", 0.3319, 0.1425, 0.8657], ["H", "4e", 0.0439, 0.0327, 0.3562], ["H", "4e", 0.1644, 0.5469, 0.5633], ["H", "4e", 0.1885, 0.6462, 0.1327], ["H", "4e", 0.2775, 0.6703, 0.5605], ["H", "4e", 0.2902, 0.1331, 0.3592], ["H", "4e", 0.2993, 0.06, 0.8004], ["H", "4e", 0.4003, 0.1888, 0.7969], ["N", "4e", 0.062, 0.1443, 0.8664], ["Cl", "4e", 0.3499, 0.6004, 0.8832], ["Cl", "4e", 0.4732, 0.1188, 0.1203]], "relaxed_in": "r²SCAN+rVV10", "before_relaxation": {"source": "a measured one from the Crystallography Open Database", "space_group": "P2_1/c", "cell": {"a": 8.993, "b": 12.158, "c": 7.489, "beta": 113.53}, "sites": [["C", "4e", 0.0488, 0.1281, 0.361], ["C", "4e", 0.068, 0.6953, 0.635], ["C", "4e", 0.0799, 0.6906, 0.1372], ["C", "4e", 0.1853, 0.1822, 0.3628], ["C", "4e", 0.1871, 0.2033, 0.8651], ["C", "4e", 0.2051, 0.6247, 0.6351], ["C", "4e", 0.333, 0.1416, 0.8696], ["H", "4e", 0.0435, 0.05, 0.3585], ["H", "4e", 0.1617, 0.5543, 0.5683], ["H", "4e", 0.1747, 0.6559, 0.1374], ["H", "4e", 0.262, 0.6625, 0.5635], ["H", "4e", 0.2757, 0.142, 0.3624], ["H", "4e", 0.2991, 0.0698, 0.8033], ["H", "4e", 0.3872, 0.184, 0.7998], ["N", "4e", 0.0632, 0.142, 0.8658], ["Cl", "4e", 0.3459, 0.5981, 0.8825], ["Cl", "4e", 0.4722, 0.12, 0.1193]]}}, "values": {"formation_energy_eV_per_atom": -0.113, "energy_above_hull_meV_per_atom": 250, "cohesive_energy_eV_per_atom": 4.69, "band_gap_eV": 4.02, "gap_is_direct": false, "least_direct_gap_eV": 4.03, "density_g_per_cm3": 1.62, "volume_Å3_per_atom": 10.63, "magnetic_order": "none", "covalent_groups_of_non_metals_per_formula_unit": {"C7H7Cl2N": 1}, "dimensions_of_bonding": 0, "is_polar": false, "nearest_neighbours_Å": {"C–H": 1.08, "C–N": 1.34, "C–Cl": 1.82}, "neighbours": {"C1, C3 and C4": "1 H at 1.08 to 1.09 Å and 2 C at 1.39 Å (C–C–C 119°)", "C2 and C5": "1 N at 1.34 Å and 2 C at 1.39 to 1.49 Å", "C6 and C7": "2 H at 1.09 Å (111° apart), 1 C at 1.49 Å and 1 Cl at 1.82 Å (C–C–Cl 109 to 110°)", "H1, H2, H3, H4, H5, H6 and H7": "1 C at 1.08 to 1.09 Å", "N": "2 C at 1.34 Å (118° apart)", "Cl1 and Cl2": "1 C at 1.82 Å"}, "lowest_mixture_of_other_formulas": [{"formula": "C", "share_of_atoms": 0.382}, {"formula": "NH4(HCl)3Cl", "space_group": "R3c", "share_of_atoms": 0.235, "formation_energy_eV_per_atom": -0.674, "structure_is_by_analogy": true}, {"formula": "NH4Cl", "space_group": "P-43m", "share_of_atoms": 0.235, "formation_energy_eV_per_atom": -0.706, "structure_is_from": "the Materials Project"}, {"formula": "CH4", "space_group": "I-43m", "share_of_atoms": 0.147, "formation_energy_eV_per_atom": -0.258, "structure_is_from": "the Materials Project"}], "energy_above_that_mixture_meV_per_atom": 250}, "measured": ["Measured at 100 K: a = 8.993 Å, b = 12.158 Å, c = 7.489 Å and β = 113.53° (Betz et al., Acta Crystallographica E, 2011; COD 2230733). The relaxed volume is 3.7% smaller. In the measured cell, the relaxed fractional coordinates put every atom but H within 0.07 Å of its measured place, and every H within 0.22 Å. A measured place of H is often rough, above all where it was found with X-rays, which hardly see H and put it too near the atom that it is bonded to."], "notes_on_the_results": {"notes": ["DFT reaches this structure both by itself and after a learned potential has taken the relaxation's first steps. No distortion of lower symmetry was looked for, except any that an order of spins or orbitals brings, so the crystal may be unstable against one.", "The strongest bonds, judged by their lengths, form separate C₇H₇NCl₂ groups, and the shortest contact between those is H–N at 2.62 Å. Between atoms other than H it is Cl–Cl at 3.37 Å.", "No moments survive from a start with parallel spins.", "The band gap is indirect, from the zone-boundary point k = (0.5, 0, 0) to a point near k = (0.52, 0.11, −0.24). At their nearest, the two edges' k-points lie 0.22 Å⁻¹ apart. The least direct gap lies at a point near k = (0.54, 0.06, −0.24). Here k is in the reciprocal axes of the conventional cell."]}, "run_times": {"relaxation_and_ground_state": ["The learned potential PET-MAD, first guess at the structure, which DFT may not use (68 atoms): 36 s on 4 vCPUs (AMD EPYC).", "r²SCAN+rVV10 single point, 2 runs (68 atoms, spin-polarised): 10 s (20 k-points) and 17 s (12 k-points) on 16 vCPUs (AMD EPYC).", "r²SCAN+rVV10 relaxation, 4 runs (68 atoms): from 10 s (12 k-points, 5 steps) to 25 s (12 k-points, 13 steps) on 16 vCPUs (AMD EPYC), summing to 77 s.", "r²SCAN+rVV10 single point with band energies, 3 runs (68 atoms, 20 k-points): from 9 s (bands at 17 k-points) to 23 s (bands at 63 k-points) on 16 vCPUs (AMD EPYC), summing to 45 s.", "Together these used 42 vCPU-minutes."]}}